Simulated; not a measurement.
{"property": "binding energies and charge levels of a defect pair", "host": "monoclinic ZrO₂", "formula": "ZrO2", "space_group": "P2_1/c", "defect": "Hf on a site of Zr next to N on a site of O", "symbol": "Hf_Zr–N_O", "method": "The defects' values and the gaps are calculated by DFT, and not measured. The main ones are the hybrid HSE06's, with PBE0's and r²SCAN's beside them where those were obtained. The program is the DFT code, a plane-wave PAW code, at 420 eV, with one mean-value k-point in each supercell. In every functional the cell is held at r²SCAN's lattice, and the host's sites and the distances between them are r²SCAN's. At each charge r²SCAN relaxed many starts in the small cell (sites, bonds made or broken, spins and random moves), and the best of those in the main cell. HSE06 then relaxed the best few at the charges that might be stable, with further starts where a carrier might settle on one atom. PBE0, whose gap is wider, relaxed HSE06's lowest states again. Charged cells have Kumagai and Oba's correction (Phys. Rev. B 89, 195205), by our own code, with the static permittivity. Band edges are the perfect crystal's in the same functional, a hybrid's from a coarse mesh plus r²SCAN's change to a fine one, and they aren't shifted to the measured gap. As a check of the size, r²SCAN's lowest structures were relaxed again in the large cell. There is no spin–orbit coupling, dispersion term or vibrational energy. Each run's spin is collinear and fixed. Open shells with no net spin were tried only on dangling bonds in a covalent crystal, or where some moments had turned over by themselves. Holes on separate anions were mostly tried only with parallel spins, so their net spin is undecided.", "known_error": "Against 60 measured levels of pairs, most of them in Si and none a deep one in an oxide, this method's HSE06 missed by 0.09 eV on average and by at most 0.42, so close levels or spins may be in the wrong order, and 14 of the 60 came out metastable or at or beyond a band's edge. Against 18 measured binding energies HSE06 missed by 0.21 eV on average and by at most 0.74, nearly always binding too strongly. Other functionals' values weren't checked against measurements. Levels in wide-gap oxides and nitrides are probably less sure, since they move with the share of exact exchange. The large cell moved about 95% of r²SCAN's levels and bindings by 0.09 eV or less, though it tends to move a layered host's further. Searching 61 defects again, with three times the random moves, found a lower state in HSE06 for 5 of them, by 0.2 to 0.5 eV, and at 7 of 183 stable charges.", "definitions": "The two parts are nearest neighbours of their kinds of site, and an interstitial lies beside its partner or on an atom beside it. A binding energy is the separate parts' energy less the pair's, so it's positive where they attract. At a fixed charge the parts share it in the cheapest way that their counted states allow, which may leave a hole (h⁺) or an electron (e⁻) to the crystal. At a given Fermi level each has its own stable charge, and electrons come and go at that level. A neutral defect is the lowest of its neutral state and its charged ones with their carriers given to the crystal, at the band's edge or self-trapped. Each charge has the lowest sites, shape and spin that were found for it, so a level may join states on unlike sites. Levels are thermodynamic. Stable charges, structures and unlabelled values are HSE06's. A level at or just beyond an edge is of a localised state, and may lie inside the real gap, above all where HSE06's is too narrow. Another functional's values are for the same charges, from its own valence band, and may lie outside its own gap. They're left out where no such state was obtained in it, or its lowest isn't counted. A state isn't counted if a carrier has over 30% of its weight spread on the far half of the atoms, so shallow, hydrogen-like levels are missing, and such a donor or acceptor shows as charged across the gap. Nor is one in which the host breaks down at an extreme charge, by joining its anions with more holes than the parts bring or by further atoms leaving their sites, though most that have a milder charge's shape do count, as do most pairs with v_O at +2. Such states weren't searched in full. A state's energy is its cell's less the perfect cell's, with its electrons exchanged at the valence band's top and no reservoir for its atoms. Its nearest atoms are in Å from its middle. An atom's moment is the spin in its share of the cell, which can be a neighbour's dangling bond's. A small v is a vacancy.", "notes_with_values_in_HSE06_unless_they_name_another_method": ["Some of these results are doubtful; see the notes after them."], "band_gap_eV": {"HSE06": 5.21, "PBE0": 5.97, "r2SCAN": 4.16}, "binding_energies": {"at_fixed_charge": [{"reaction": "Hf_Zr(0) + N_O(+5) → Hf_Zr–N_O(+5)", "binding_eV": {"HSE06": 0.02, "PBE0": 0.02, "r2SCAN": 0.09, "r2SCAN_in_the_large_cell": 0.01}}, {"reaction": "Hf_Zr(0) + N_O(+4) → Hf_Zr–N_O(+4)", "binding_eV": {"HSE06": 0.01, "PBE0": 0.01, "r2SCAN": 0.01, "r2SCAN_in_the_large_cell": 0.02}}, {"reaction": "Hf_Zr(0) + N_O(+2) → Hf_Zr–N_O(+2)", "binding_eV": {"HSE06": 0.04, "PBE0": 0.04, "r2SCAN": 0.05, "r2SCAN_in_the_large_cell": 0.04}}, {"reaction": "Hf_Zr(0) + N_O(-1) → Hf_Zr–N_O(-1)", "binding_eV": {"HSE06": 0.0, "PBE0": 0.0, "r2SCAN": 0.0, "r2SCAN_in_the_large_cell": 0.0}}], "by_fermi_level_in_HSE06": [{"fermi_level": "the host's own trapped hole's", "reaction": "Hf_Zr(0) + N_O(+5) → Hf_Zr–N_O(+5)", "binding_eV": {"HSE06": 0.02}}, {"fermi_level": "mid-gap", "reaction": "Hf_Zr(0) + N_O(-1) → Hf_Zr–N_O(-1)", "binding_eV": {"HSE06": 0.0}}, {"fermi_level": "the conduction band's bottom", "reaction": "Hf_Zr(0) + N_O(-1) → Hf_Zr–N_O(-1)", "binding_eV": {"HSE06": 0.0}}], "between_neutral_defects_in_HSE06": {"binding_eV": {"HSE06": 0.02}, "with_their_carriers_in_the_crystal": []}, "further_apart_in_r2SCAN": {"charge": -1, "about": "Some pairings beyond nearest neighbours, on the nearest pair's kinds of site, each relaxed once at its spin, with no search. A negative energy means that it's bound more strongly.", "pairings": [{"sites_apart_Å": 3.88, "energy_above_the_nearest_pair_eV": {"r2SCAN": 0.0}}, {"sites_apart_Å": 4.05, "energy_above_the_nearest_pair_eV": {"r2SCAN": 0.0}}, {"sites_apart_Å": 4.27, "energy_above_the_nearest_pair_eV": {"r2SCAN": -0.01}}, {"sites_apart_Å": 4.4, "energy_above_the_nearest_pair_eV": {"r2SCAN": -0.01}}, {"sites_apart_Å": 4.47, "energy_above_the_nearest_pair_eV": {"r2SCAN": -0.01}}, {"sites_apart_Å": 4.52, "energy_above_the_nearest_pair_eV": {"r2SCAN": -0.01}}, {"sites_apart_Å": 4.63, "energy_above_the_nearest_pair_eV": {"r2SCAN": 0.0}}, {"sites_apart_Å": 4.94, "energy_above_the_nearest_pair_eV": {"r2SCAN": 0.0}}]}}, "stable_charges_in_HSE06": [5, 4, 2, -1], "charge_transition_levels": [{"transition": "(+5/+4)", "above_valence_band_eV": {"HSE06": 0.86, "PBE0": 1.22, "r2SCAN": 0.2, "r2SCAN_in_the_large_cell": 0.11}, "below_conduction_band_in_HSE06_eV": 4.35}, {"transition": "(+4/+2)", "above_valence_band_eV": {"HSE06": 1.47, "PBE0": 1.85, "r2SCAN": 0.66, "r2SCAN_in_the_large_cell": 0.65}, "below_conduction_band_in_HSE06_eV": 3.74}, {"transition": "(+2/-1)", "above_valence_band_eV": {"HSE06": 1.82, "PBE0": 2.21, "r2SCAN": 1.07, "r2SCAN_in_the_large_cell": 1.07}, "below_conduction_band_in_HSE06_eV": 3.38}], "levels_of_metastable_charges_between": [{"transition": "(+4/+3)", "above_valence_band_eV": {"HSE06": 1.67, "r2SCAN": 0.81}, "below_conduction_band_in_HSE06_eV": 3.54}, {"transition": "(+3/+2)", "above_valence_band_eV": {"HSE06": 1.27, "r2SCAN": 0.5}, "below_conduction_band_in_HSE06_eV": 3.94}, {"transition": "(+2/+1)", "above_valence_band_eV": {"HSE06": 2.2, "r2SCAN": 1.52}, "below_conduction_band_in_HSE06_eV": 3.01}, {"transition": "(+1/0)", "above_valence_band_eV": {"HSE06": 1.74, "r2SCAN": 0.81}, "below_conduction_band_in_HSE06_eV": 3.46}, {"transition": "(0/-1)", "above_valence_band_eV": {"HSE06": 1.53, "r2SCAN": 0.88}, "below_conduction_band_in_HSE06_eV": 3.68}], "parts_alone": {"Hf_Zr": {"stable_charges_in_HSE06": [0], "charge_transition_levels": []}, "N_O": {"stable_charges_in_HSE06": [5, 4, 2, -1], "charge_transition_levels": [{"transition": "(+5/+4)", "above_valence_band_eV": {"HSE06": 0.85, "PBE0": 1.22, "r2SCAN": 0.12, "r2SCAN_in_the_large_cell": 0.12}, "below_conduction_band_in_HSE06_eV": 4.36}, {"transition": "(+4/+2)", "above_valence_band_eV": {"HSE06": 1.48, "PBE0": 1.86, "r2SCAN": 0.67, "r2SCAN_in_the_large_cell": 0.66}, "below_conduction_band_in_HSE06_eV": 3.73}, {"transition": "(+2/-1)", "above_valence_band_eV": {"HSE06": 1.81, "PBE0": 2.2, "r2SCAN": 1.06, "r2SCAN_in_the_large_cell": 1.06}, "below_conduction_band_in_HSE06_eV": 3.4}], "levels_of_metastable_charges_between": [{"transition": "(+4/+3)", "above_valence_band_eV": {"HSE06": 1.65, "PBE0": 2.02, "r2SCAN": 0.79, "r2SCAN_in_the_large_cell": 0.78}, "below_conduction_band_in_HSE06_eV": 3.56}, {"transition": "(+3/+2)", "above_valence_band_eV": {"HSE06": 1.32, "PBE0": 1.7, "r2SCAN": 0.56, "r2SCAN_in_the_large_cell": 0.54}, "below_conduction_band_in_HSE06_eV": 3.89}, {"transition": "(+2/+1)", "above_valence_band_eV": {"HSE06": 1.93, "PBE0": 2.33, "r2SCAN": 1.24, "r2SCAN_in_the_large_cell": 1.23}, "below_conduction_band_in_HSE06_eV": 3.27}, {"transition": "(+1/0)", "above_valence_band_eV": {"HSE06": 1.98, "PBE0": 2.35, "r2SCAN": 1.06, "r2SCAN_in_the_large_cell": 1.08}, "below_conduction_band_in_HSE06_eV": 3.22}, {"transition": "(0/-1)", "above_valence_band_eV": {"HSE06": 1.52, "PBE0": 1.91, "r2SCAN": 0.86, "r2SCAN_in_the_large_cell": 0.87}, "below_conduction_band_in_HSE06_eV": 3.69}]}}, "states": [{"method": "HSE06", "charge": 5, "stable_for_fermi_levels_eV": [0.0, 0.86], "net_spin_μB": 0, "structure": "One Hf lies on a 7-fold site of Zr, with 6 O at 2.04 to 2.19 Å and 1 N at 2.47 Å. One N lies between the sites, with 2 O at 1.23 to 1.25 Å, 1 Hf at 2.47 Å and 1 Zr at 2.75 Å. A 3-fold site of O is empty, 2.31 Å from the Hf and 2.21 Å from the N. Those two atoms are 2.47 Å apart. Of the host's other atoms, these have drawn apart: Zr–O from 2.16 to 2.88 Å.", "energy_eV": {"HSE06": -11357.002}, "of_which_Kumagai_Oba_correction_eV": 2.378, "nearest_atoms": ["Hf 0.92 0.52 -0.94", "N -0.53 0.67 1.06", "O -0.80 -0.23 1.85", "O -1.13 1.73 1.34", "O 1.92 1.88 -2.08", "O -0.08 -0.53 -2.42", "O -0.86 1.55 -1.21", "O 2.40 -0.73 -1.85", "O 1.57 1.89 0.57", "O 1.63 -0.78 0.67", "Zr -2.34 -2.38 -0.45", "Zr 0.51 -2.13 1.84", "O -1.32 -2.78 1.39", "O -0.89 -3.63 -1.14", "Zr -2.94 0.73 2.36", "O 0.99 1.89 3.18", "O -2.81 -0.82 -1.75", "O 1.46 -3.43 0.58"], "next_state_found": {"method": "HSE06", "higher_by_eV": {"HSE06": 0.58}, "net_spin_μB": 0, "structure": "One O lies between the sites, with 1 N at 1.23 Å, 4 O at 2.12 to 2.75 Å and 2 Zr at 2.26 to 2.43 Å. One Hf lies 0.51 Å from a 7-fold site of Zr, with 6 O at 1.98 to 2.49 Å and 1 N at 2.23 Å. One N lies between the sites, with 2 O at 1.23 Å and 1 Hf at 2.23 Å. A 3-fold site of O is empty, 1.95 Å from the O, 2.44 Å from the Hf and 1.33 Å from the N. A 3-fold site of O is empty, 1.19 Å from the O, 4.12 Å from the Hf and 2.35 Å from the N. The two empty sites are 2.80 Å apart."}}, {"method": "HSE06", "charge": 4, "stable_for_fermi_levels_eV": [0.86, 1.47], "net_spin_μB": 1, "structure": "One Hf lies on a 7-fold site of Zr, with 6 O at 2.07 to 2.20 Å and 1 N at 2.42 Å. One N lies between the sites, with 2 O at 1.33 to 1.35 Å, 1 Hf at 2.42 Å and 1 Zr at 2.61 Å. A 3-fold site of O is empty, 2.27 Å from the Hf and 2.14 Å from the N. Those two atoms are 2.42 Å apart. Its largest moments, in μB, are 0.64 on N, 0.17 on O and 0.12 on O.", "energy_eV": {"HSE06": -11356.146}, "of_which_Kumagai_Oba_correction_eV": 1.566, "nearest_atoms": ["Hf 0.91 0.54 -0.90", "N -0.55 0.63 1.03", "O -0.74 -0.18 2.08", "O -1.08 1.83 1.33", "O 1.93 1.90 -2.08", "O -0.81 1.62 -1.26", "O -0.07 -0.52 -2.41", "O 1.61 1.92 0.56", "O 2.41 -0.71 -1.84", "O 1.69 -0.75 0.70", "Zr -2.31 -2.35 -0.45", "Zr 0.52 -2.05 1.86", "O -1.29 -2.77 1.38", "Zr -2.82 0.75 2.30", "O -0.87 -3.61 -1.16", "O -2.79 -0.80 -1.76", "O 1.47 -3.39 0.58", "O 1.05 1.91 3.18"], "next_state_found": {"method": "HSE06", "higher_by_eV": {"HSE06": 0.18}, "net_spin_μB": 1, "structure": "One Hf lies 0.35 Å from a 7-fold site of Zr, with 6 O at 2.03 to 2.26 Å and 1 N at 2.30 Å. One N lies between the sites, with 2 O at 1.33 to 1.35 Å, 1 Hf at 2.30 Å and 2 Zr at 2.78 to 2.80 Å. A 3-fold site of O is empty, 2.35 Å from the Hf and 2.14 Å from the N. Those two atoms are 2.30 Å apart. Its largest moments, in μB, are 0.60 on N, 0.16 on O and 0.14 on O."}}, {"method": "HSE06", "charge": 3, "stable_for_fermi_levels_eV": null, "net_spin_μB": 0, "structure": "One O lies between the sites, with 1 N at 1.43 Å, 2 Zr at 2.22 to 2.25 Å and 5 O at 2.35 to 2.81 Å. One Hf lies on a 7-fold site of Zr, with 6 O at 2.05 to 2.28 Å and 1 N at 2.36 Å. One N lies 0.90 Å from a 3-fold site of O, with 2 O at 1.43 to 1.45 Å, 2 Zr at 2.22 to 2.71 Å and 1 Hf at 2.36 Å. A 3-fold site of O is empty, 1.06 Å from the O, 3.81 Å from the Hf and 2.47 Å from the N.", "energy_eV": {"HSE06": -11354.479}, "of_which_Kumagai_Oba_correction_eV": 0.89}, {"method": "HSE06", "charge": 2, "stable_for_fermi_levels_eV": [1.47, 1.82], "net_spin_μB": 1, "structure": "One Hf lies on a 7-fold site of Zr, with 6 O at 2.06 to 2.25 Å and 1 N at 2.25 Å. One N lies 0.88 Å from a 3-fold site of O, with 1 O at 1.37 Å, 1 Zr at 2.15 Å and 1 Hf at 2.25 Å. Those two atoms are 2.25 Å apart. Its largest moments, in μB, are 0.76 on N and 0.13 on O.", "energy_eV": {"HSE06": -11353.21}, "of_which_Kumagai_Oba_correction_eV": 0.443, "nearest_atoms": ["Hf 0.91 -0.60 -0.26", "N -0.91 0.60 0.26", "O -1.08 1.00 1.56", "O -0.38 -2.06 0.40", "O 2.37 -1.69 -1.33", "O 1.94 -1.60 1.31", "O -0.03 -1.12 -2.10", "O 1.55 0.94 1.07", "Zr -2.28 2.25 0.07", "O 1.86 0.99 -1.54", "O -0.45 3.18 0.41", "O -3.11 1.04 -1.54", "O -3.65 0.97 1.12"], "next_state_found": {"method": "HSE06", "higher_by_eV": {"HSE06": 0.04}, "net_spin_μB": 1, "structure": "One Hf lies on a 7-fold site of Zr, with 6 O at 2.04 to 2.21 Å. One N lies 0.90 Å from a 3-fold site of O, with 1 O at 1.37 Å and 2 Zr at 2.15 to 2.26 Å. Those two atoms are 3.14 Å apart. Its largest moments, in μB, are 0.77 on N and 0.13 on O."}}, {"method": "HSE06", "charge": 1, "stable_for_fermi_levels_eV": null, "net_spin_μB": 0, "structure": "One Hf lies on a 7-fold site of Zr, with 6 O at 2.06 to 2.31 Å and 1 N at 2.30 Å. One N lies between the sites, with 1 O at 1.48 Å, 2 Zr at 2.14 to 2.45 Å and 1 Hf at 2.30 Å. A 3-fold site of O is empty, 2.09 Å from the Hf and 1.27 Å from the N. Those two atoms are 2.30 Å apart.", "energy_eV": {"HSE06": -11351.013}, "of_which_Kumagai_Oba_correction_eV": 0.149}, {"method": "HSE06", "charge": 0, "stable_for_fermi_levels_eV": null, "net_spin_μB": 1, "structure": "One Hf lies on a 7-fold site of Zr, with 6 O at 2.05 to 2.25 Å and 1 N at 2.12 Å. One N lies on a 3-fold site of O, with 1 Hf at 2.12 Å, 2 Zr at 2.12 to 2.20 Å and 2 O at 2.60 to 2.62 Å. Those two atoms are 2.12 Å apart. Its largest moments, in μB, are 0.85 on N.", "energy_eV": {"HSE06": -11349.269}, "of_which_Kumagai_Oba_correction_eV": 0}, {"method": "HSE06", "charge": -1, "stable_for_fermi_levels_eV": [1.82, 5.21], "net_spin_μB": 0, "structure": "One Hf lies on a 7-fold site of Zr, with 6 O at 2.08 to 2.28 Å and 1 N at 2.19 Å. One N lies on a 4-fold site of O, with 3 Zr at 2.12 to 2.18 Å, 1 Hf at 2.19 Å and 4 O at 2.58 to 2.72 Å. Those two atoms are 2.19 Å apart.", "energy_eV": {"HSE06": -11347.738}, "of_which_Kumagai_Oba_correction_eV": 0.003, "nearest_atoms": ["Hf -0.54 -0.75 0.58", "N 0.54 0.75 -0.58", "O -2.31 0.30 0.32", "Zr 2.06 -0.33 -1.56", "Zr -0.12 2.21 -1.97", "O -1.77 -2.30 1.36", "O 0.08 0.68 2.07", "O -1.36 -1.50 -1.27", "O 0.98 -1.97 -0.36", "Zr 1.63 1.78 1.01", "O 0.57 -1.85 2.26", "O 2.93 0.34 0.30", "O 1.00 3.35 -0.35", "O 0.97 0.69 -3.27", "O -1.87 1.12 -2.32"]}], "search": {"charges_tried": [-3, -2, -1, 0, 1, 2, 3, 4, 5, 6, 7, 8], "r2SCAN_relaxations_in_the_small_cell": 781, "r2SCAN_relaxations_in_the_main_cell": 84, "HSE06_relaxations": 50}, "host_crystal": {"lattice": "relaxed in r²SCAN", "primitive_cell_Å": ["5.1540 0.0000 -0.0098", "0.0000 5.2256 0.0000", "-0.8618 0.0000 5.2606"], "atoms_Å": ["Zr 0.9036 0.2201 1.5249", "Zr 3.3885 5.0055 3.7259", "Zr 3.8195 2.8328 1.0956", "Zr 0.4727 2.3927 4.1552", "O -0.1904 3.8812 2.7459", "O 4.4826 1.3444 2.5049", "O 4.0516 1.2684 5.1352", "O 0.2405 3.9572 0.1156", "O 1.6574 0.8734 3.4432", "O 2.6348 4.3522 1.8076", "O 2.2039 3.4861 4.4379", "O 2.0883 1.7394 0.8129"], "static_permittivity_in_r2SCAN_xx_yy_zz": [22.5, 21.0, 16.8], "supercells": {"small": {"atoms": 72, "nearest_image_Å": 9.6}, "main": {"atoms": 144, "nearest_image_Å": 12.5, "matrix": [[-1, -2, -1], [1, -2, 1], [-2, 1, 1]], "k_point": [0.23, -0.23, 0.208]}, "large": {"atoms": 288, "nearest_image_Å": 16}}}, "notes_on_the_results": {"notes_with_values_in_HSE06_unless_they_name_another_method": ["Hf_Zr–N_O(+5) fits a point charge poorly, so its correction may be off by 0.2 eV, by a rough estimate.", "In HSE06 the host traps a hole by itself, 0.17 eV from the band's edge, so a further one that a defect holds no more than 0.05 eV deeper isn't counted."]}, "run_times": ["search of many r²SCAN relaxations, four at a time, in the small cell, 14 runs (72 atoms): 545 to 2,777 s each on 16 vCPUs (AMD EPYC, Intel Xeon).", "r²SCAN relaxation, in the main cell, 93 runs: 39 to 563 s each on 8 vCPUs (AMD EPYC, Intel Xeon).", "HSE06 band edges, in the primitive cell (12 atoms): 15 s on 32 vCPUs (AMD EPYC).", "r²SCAN band edges, in the primitive cell, 2 runs (12 atoms): 4 to 33 s each on 32 vCPUs (AMD EPYC).", "HSE06 relaxation, in the main cell, 51 runs: 6 to 25 s each on one H100.", "r²SCAN relaxation, in the large cell, 6 runs: 4 to 11 s each on one H100.", "PBE0 relaxation, in the main cell, 6 runs: 6 to 11 s each on one H100.", "PBE0 band edges, in the primitive cell (12 atoms): 13 s on 32 vCPUs (AMD EPYC)."]}